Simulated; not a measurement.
{"fragment": "H", "formula": "H", "covered_by": "NH*, 14 in the cell, or 12.5 a nm²", "face": "Mo(110)", "about": "Part of a network of reactions for the thermal atomic layer deposition of Mo on itself. The slab was cut from the crystal at rev-vdW-DF2's lattice (a = 3.149 Å), and is 6.7 Å thick, with its lowest 50% of atoms held. In rev-vdW-DF2's tests of this slab with Cl, CO and an adatom, a finer k-mesh than the energies' moved an energy of adsorption by up to 0.03 eV (1.5%), a wider cell (where the site was the same) by 0.02 eV (0.8%), and more held layers by 0.02 eV (0.9%), where the percentages are of those energies' mean size. ", "method": "Plane-wave PAW DFT in our DFT code. rev-vdW-DF2 made the structures and vibrations, from starts that learned potentials proposed, and r²SCAN+rVV10, optB88-vdW and RPBE are single points on those structures. optB88-vdW is close kin to rev-vdW-DF2, so their agreement shows little. RPBE has no dispersion, so it binds large fragments too weakly, to the slab and to each other. A star marks what is adsorbed. Energies are electronic, with no zero-point energy unless they say so. PET-MAD ran with D3 dispersion. The slab is Mo64, with its lowest 32 atoms held, in a cell of 1.12 nm² by 22.5 Å, with a dipole correction. Its k-mesh is 2×2 shifted for structures and 3×3 for energies, which are extrapolated from a Gaussian smearing of 0.2 eV. Each energy had a search for lower electronic states. rev-vdW-DF2's also tested for a magnet, and the other methods have spin only where it found one. In a bond or a structure the slab's atoms are marked (s) and the layer's (l), and z is from the slab's highest atom under the layer alone. Atoms count as bonded within 1.22 times the sum of their covalent radii plus 0.1 Å, and hollows of different stacking aren't told apart. Wavenumbers are with the slab held still, so by the reduced mass the stretch of a bond to one of its atoms is too low, by up to about half where that atom is much the lighter. The layer is held still too, so the stretch of a heavy atom's bond to one of its light atoms can be several times too low. The layer's copies are spectators, and whatever the equation names is added to them. Every structure has that same count, which stay whole on the slab but are arranged anew, and its energy is taken against the layer alone, as its own search arranged it, which needn't be the lowest way. What is added can squeeze the spectators into the rest of a small cell, which can cost more than on a wide face at this coverage. Only a metal atom that is added, bare or in a complex, may bond to spectators, and not if one of its ligands is their like. Any other bond to one counts as another species, and so as another step. Whether such a layer would form, or last at a process's temperature, isn't tested here.", "the_layer_alone_in_rev-vdW-DF2": {"copies_by_their_bonds": {"N to 3 Mo": 10, "N to 4 Mo": 4}}, "known_errors": ["Against 9 binding energies of H, O and small molecules on Ru, Rh and Ir, derived from measurements, the mean absolute error was 0.33 eV (29% of the mean size) in rev-vdW-DF2, 0.49 (43%) in r²SCAN+rVV10, 0.33 (29%) in optB88-vdW and 0.29 (25%) in RPBE. In rev-vdW-DF2, all of them were too strong. RPBE's error is mostly that of NH₃ and two alkanes, which it binds too weakly or not at all. In rev-vdW-DF2, 7 differences between them of over 0.2 eV (0.61 on average) were 25% off, and 100% had the right sign. So rev-vdW-DF2 missed our pass mark (0.2 eV and 25%, with differences under 50% off and 85% right in sign). Trends between faces are barely tested. No measured case had a halogen, a precursor or a large ligand, or was on Mo or a compound.", "That check is of clean faces. Among spectators only two values were checked, water's binding among O on Ru and CO's barrier to burning among O on Rh (with 0.44 of a layer, against the measured 0.5), and the mean absolute error was 0.18 eV (20% of the mean size) in rev-vdW-DF2, 0.33 (37%) in r²SCAN+rVV10, 0.18 (21%) in optB88-vdW and 0.27 (30%) in RPBE. These are too few for a pass.", "A lower arrangement may exist. A fragment that is no step's reactant has seldom had such a start.", "Of 161 random states and tops on covered faces, a search twice as long from another seed found one lower by over 0.1 eV for 29 (18%), by 1.12 eV at most, and only a higher one for 25. It found one for 1 of the 2 that had none.", "In 14 random cases with no spin in the narrower cells, VASP's r²SCAN+rVV10 gave the saddles' heights over their two ends within 0.008 eV of this program's on average (1.0% of their mean size), and 0.04 eV at worst."], "search": "The learned potential PET-MAD relaxed 56 starts, and then 32 changes to the lowest. Another learned potential relaxed the lowest again. DFT relaxed 3 of the proposed structures.", "reaction": "0.5 H2(g) → H*", "its_energy_eV": {"covered": {"rev-vdW-DF2": -0.4, "r²SCAN+rVV10": -0.48, "optB88-vdW": -0.35, "RPBE": -0.21, "range": "0.27 eV, 75% of their mean size (0.13 eV without RPBE)", "signs": "agree"}, "clean": {"rev-vdW-DF2": -0.7, "r²SCAN+rVV10": -0.81, "optB88-vdW": -0.67, "RPBE": -0.58}}, "rise_from_the_clean_face_eV": {"rev-vdW-DF2": 0.31, "r²SCAN+rVV10": 0.33, "optB88-vdW": 0.32, "RPBE": 0.37, "range": "0.06 eV, 18% of their mean size (0.02 eV without RPBE)", "signs": "agree"}, "in_rev-vdW-DF2": {"bonded": "H to 3 Mo", "bonded_on_the_clean_face": "H to 3 Mo", "bonds_to_the_slab_Å": {"H1–Mo(s)": [1.91, 2.01, 2.02]}, "bader_charge_e": -0.42, "work_function_eV": {"the_layer_alone": 2.8, "with_it": 2.78}, "wavenumbers_cm-1": "701 943 1242", "to_the_nearest_spectators_Å": ["H1–N(l) 2.44", "H1–N(l) 2.69", "H1–N(l) 2.80"], "structure_Å": "H1 0.00 0.00 0.84; Mo(s) -1.42 -0.67 -0.25; Mo(s) 1.45 -1.02 -0.11; Mo(s) 0.55 1.62 -0.23; N(l) 2.32 0.75 0.76; N(l) -2.67 0.31 1.02; N(l) 0.95 -2.62 1.12"}, "run_times": ["a search for a fragment's layers with the learned potential PET-MAD (100 atoms): 1,037 s on 16 vCPUs (AMD EPYC).", "anneals by molecular dynamics, and relaxations with a learned potential, and not DFT (92 atoms): 89 s on one shared H100.", "relaxations with a learned potential, and not DFT, 2 runs (92 to 93 atoms): 1 to 2 s each on one shared H100.", "rev-vdW-DF2 relaxation of a slab in our DFT code, 7 runs (92 to 93 atoms): 44 to 98 s each on 16 vCPUs (AMD EPYC).", "rev-vdW-DF2 single point on a slab in our DFT code, with a search for lower electronic states, 4 runs (92 to 93 atoms): 23 to 457 s each on 16 vCPUs (AMD EPYC).", "a search for a fragment's poses with the learned potential PET-MAD (65 atoms): 28 s on 16 vCPUs (AMD EPYC).", "a search for a fragment's poses among spectators with the learned potential PET-MAD (93 atoms): 224 s on 16 vCPUs (AMD EPYC).", "r²SCAN+rVV10 single point on a slab in our DFT code, with a search for lower electronic states, 2 runs (92 to 93 atoms): 138 to 179 s each on 16 vCPUs (AMD EPYC).", "optB88-vdW single point on a slab in our DFT code, with a search for lower electronic states, 2 runs (92 to 93 atoms): 47 to 70 s each on 16 vCPUs (AMD EPYC).", "RPBE single point on a slab in our DFT code, with a search for lower electronic states, 2 runs (92 to 93 atoms): 36 to 58 s each on 16 vCPUs (AMD EPYC).", "rev-vdW-DF2 force constants of an adsorbate by finite differences in our DFT code (93 atoms): 132 s on 16 vCPUs (AMD EPYC)."]}